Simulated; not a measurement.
{"material": "PdCu₃ on AlGaAs₂(110)", "family": "metallic compounds on III–V and II–VI semiconductors", "design": {"semiconductor": "AlGaAs2", "face": "(110)", "contact": "PdCu3"}, "name": "PdCu₃ on AlGaAs₂(110)", "semiconductor": "AlGaAs2", "semiconductor_face": "(110)", "contact": "PdCu3", "contact_structure": "relaxed from COD 5910109", "contact_space_group": "Pm-3m", "spin": "none, so any magnetic order is left out", "terminating_element": null, "segregated_element": null, "method": "Periodic cells of alternating semiconductor and contact, each with two interfaces and its own orientation of the contact, which takes the strain. The learned potential PET-MAD chose each cell's endings and arrangement. Our DFT code then relaxed all but the semiconductor's middle in r²SCAN (PAW, 480 eV). A barrier joins r²SCAN's Fermi level to the bulk's HSE06 band edges through the electrostatic potential in that middle, with spin–orbit coupling in the valence edge. It and the interface energy are means of the cell's two interfaces. The interface energy is against the bulk semiconductor and the strained contact, whose strain energy is the learned potential's, at the chemical potentials given, which are in the middle of any range that is left free, and against the pure element for any added atoms. That with no reservoir has each cell at the potentials that favour it least, of those that the two crystals allow with the difference between the two mixed elements held as given. A relaxation has settled once its forces are under 0.12 eV/Å and the next step promises under 0.03 eV, or once they are under 0.35 eV/Å and two steps have gained under 0.03 eV.", "check_against_measurements": {"summary": "This method failed its comparison with measurements on such contacts. Against 47 published barriers of cleanly laid contacts on III–V crystals, nearly all pure metals and two on an antimony-covered face, it was 0.30 eV off (root mean square), and 0.19 eV too low on average. The difference between two contacts on one crystal was 0.22 eV off, which is worse than the 0.17 eV of predicting none, though the difference between two semiconductors under one metal did beat that. These compounds, the ordered alloys and interface energies are unchecked. So these values are this method's, and aren't known to be a real contact's.", "properties": {}}, "notes": ["with one cell, the barrier is that of the arrangement found, and another search could give a different one", "arsenic's chemical potential is against its layers as r²SCAN relaxed them, which lie much further apart than in grey arsenic", "every interface is clean and at 0 K; the search lets the outer 3 to 4 Å of each crystal mix, which for a reactive metal can take up most or all of the contact, as that may be only 11 Å thick", "the search is short and can miss the lowest arrangement, and the barriers have no image lowering or band bending", "the k-mesh is shifted to leave out the zone's centre, so states at a band's very edge aren't sampled; a negative barrier means that the Fermi level lies in the band, and its size is rough", "VASP supplied the band edges' small steps from the k-mesh to the true extrema, and the spin–orbit shift", "the two mixed elements' chemical potentials differ as the energies of formation of AlAs and GaAs do, or as nearly as the contact allows", "AlGaAs₂ is an ordered crystal, which stands for the alloy with equal parts", "a parent compound's calculated gap is 0.2 to 0.4 eV too narrow, so this crystal's is probably narrower than the real alloy's"], "electron_barrier_eV": 1.0, "hole_barrier_eV": 0.74, "hse06_band_gap_eV": 1.74, "interface_energy_J_per_m2": 0.9, "interface_energy_with_no_reservoir_J_per_m2": 0.95, "values_are": "means over the cells", "cells_without_a_result": 0, "barrier_standard_error_eV": 0.14, "barrier_standard_error_is": "from the 0.14 eV by which such a contact's cells usually scatter", "chemical_potentials_against_the_elements_eV": {"Al": -0.79, "Ga": -0.45, "As": -0.45, "Pd": -0.2, "Cu": -0.07}, "cells": [{"contact_face": "(210)", "contact_strains_percent": [2.9, -2.2], "area_angstrom2": 91.0, "formula": "Al28As52Cu64Ga24Pd24", "electron_barrier_eV": 1.0, "hole_barrier_eV": 0.74, "interface_energy_J_per_m2": 0.9, "k_mesh": [4, 2, 1], "largest_force_eV_per_angstrom": 0.042, "relaxation_settled": true, "thickest_mixed_layer_angstrom": 1.5, "contact_atoms": 88, "contact_atoms_over_3.6_angstrom_from_the_semiconductors": 47, "structure_from_the_learned_potential": {"lattice_angstrom": [[8.029, 0.0, 0.0], [0.0, 11.333, 0.0], [1.614, -2.005, 37.727]], "species": ["Cu", "Cu", "Cu", "Cu", "Cu", "Cu", "Pd", "Cu", "Cu", "Cu", "Pd", "Pd", "Cu", "Cu", "Cu", "Cu", "Cu", "Cu", "Cu", "Cu", "Cu", "Pd", "Pd", "Pd", "Cu", "Cu", "Al", "Cu", "Al", "Al", "As", "As", "Pd", "Al", "As", "Pd", "As", "As", "As", "As", "As", "Ga", "Ga", "Ga", "Ga", "Al", "Al", "Al", "Al", "As", "As", "As", "As", "Ga", "As", "Ga", "As", "Ga", "As", "Ga", "As", "Al", "Al", "Al", "Al", "As", "As", "As", "As", "Ga", "As", "Ga", "As", "Ga", "As", "Ga", "As", "Al", "Al", "Al", "Al", "As", "As", "As", "As", "Ga", "As", "Ga", "As", "Ga", "As", "Ga", "As", "Al", "Al", "Al", "Al", "As", "As", "As", "As", "Ga", "As", "Ga", "As", "Ga", "As", "Ga", "As", "As", "As", "As", "As", "Al", "Al", "Al", "Al", "Ga", "Ga", "As", "Ga", "Ga", "As", "As", "As", "As", "As", "Al", "As", "Cu", "As", "Cu", "Al", "Pd", "Al", "Al", "Cu", "Cu", "Pd", "Pd", "Cu", "Cu", "Pd", "Cu", "Cu", "Cu", "Cu", "Cu", "Cu", "Cu", "Pd", "Pd", "Cu", "Cu", "Pd", "Cu", "Cu", "Cu", "Cu", "Cu", "Cu", "Cu", "Cu", "Cu", "Cu", "Pd", "Pd", "Pd", "Cu", "Cu", "Cu", "Cu", "Cu", "Cu", "Cu", "Cu", "Cu", "Pd", "Pd", "Pd", "Cu", "Cu", "Cu", "Cu", "Cu", "Cu", "Cu", "Cu", "Cu", "Pd", "Pd", "Pd"], "cartesian_positions_angstrom": [[0.37, 8.539, -16.507], [0.369, 0.991, -16.465], [0.357, 4.744, -16.439], [4.366, 6.669, -16.431], [4.381, 2.867, -16.45], [4.378, 10.414, -16.479], [6.817, 10.425, -15.718], [2.839, 0.971, -15.676], [2.743, 4.779, -15.603], [2.788, 8.503, -15.633], [6.821, 6.681, -15.624], [6.775, 2.833, -15.49], [5.2, 4.78, -14.895], [1.214, 10.371, -14.899], [5.264, 8.549, -14.853], [5.184, 0.938, -14.812], [1.211, 6.76, -14.741], [1.197, 2.822, -14.729], [7.664, 4.848, -14.07], [7.756, 8.564, -14.011], [7.69, 0.933, -14.003], [3.629, 10.276, -14.004], [3.643, 2.902, -13.927], [3.645, 6.708, -13.906], [2.026, 0.775, -13.371], [6.096, 10.526, -13.249], [6.078, 6.642, -13.245], [1.916, 4.935, -13.171], [6.075, 2.848, -12.989], [2.123, 8.325, -12.659], [0.366, 10.369, -12.39], [4.224, 4.79, -12.293], [4.514, 0.994, -12.196], [2.058, 2.742, -12.006], [8.018, 4.11, -11.86], [6.441, 8.503, -11.773], [4.247, 9.649, -11.731], [1.933, 7.19, -10.235], [6.072, 1.51, -10.218], [6.015, 7.011, -9.962], [2.094, 1.409, -9.956], [0.017, 11.394, -10.049], [3.915, 5.757, -9.984], [0.012, 5.665, -9.951], [4.131, 11.349, -9.829], [1.979, 8.464, -8.101], [6.008, 2.82, -8.09], [6.053, 8.491, -8.02], [2.006, 2.854, -7.986], [0.007, 9.922, -8.069], [3.999, 4.249, -8.051], [8.028, 4.22, -7.987], [4.017, 9.841, -7.958], [8.029, 0.0, -6.022], [6.022, 7.089, -6.022], [8.029, 5.667, -6.022], [6.022, 1.422, -6.022], [4.015, 0.0, -6.022], [2.007, 7.089, -6.022], [4.015, 5.667, -6.022], [2.007, 1.422, -6.022], [6.022, 8.5, -4.015], [6.022, 2.833, -4.015], [2.007, 8.5, -4.015], [2.007, 2.833, -4.015], [8.029, 9.911, -4.015], [8.029, 4.245, -4.015], [4.015, 9.911, -4.015], [4.015, 4.245, -4.015], [8.029, 0.0, -2.007], [6.022, 7.089, -2.007], [8.029, 5.667, -2.007], [6.022, 1.422, -2.007], [4.015, 0.0, -2.007], [2.007, 7.089, -2.007], [4.015, 5.667, -2.007], [2.007, 1.422, -2.007], [6.022, 8.5, 0.0], [6.022, 2.833, 0.0], [2.007, 8.5, 0.0], [2.007, 2.833, 0.0], [8.029, 9.911, 0.0], [8.029, 4.245, 0.0], [4.015, 9.911, 0.0], [4.015, 4.245, 0.0], [8.029, 0.0, 2.007], [6.022, 7.089, 2.007], [8.029, 5.667, 2.007], [6.022, 1.422, 2.007], [4.015, 0.0, 2.007], [2.007, 7.089, 2.007], [4.015, 5.667, 2.007], [2.007, 1.422, 2.007], [6.022, 8.5, 4.015], [6.022, 2.833, 4.015], [2.007, 8.5, 4.015], [2.007, 2.833, 4.015], [8.029, 9.911, 4.015], [8.029, 4.245, 4.015], [4.015, 9.911, 4.015], [4.015, 4.245, 4.015], [8.029, 0.0, 6.022], [6.022, 7.089, 6.022], [8.029, 5.667, 6.022], [6.022, 1.422, 6.022], [4.015, 0.0, 6.022], [2.007, 7.089, 6.022], [4.015, 5.667, 6.022], [2.007, 1.422, 6.022], [8.008, 4.174, 7.944], [4.05, 9.867, 7.944], [8.022, 9.926, 8.048], [4.014, 4.238, 8.057], [2.009, 8.566, 7.951], [5.989, 2.794, 8.102], [6.051, 8.465, 8.09], [2.028, 2.799, 8.1], [7.965, 5.786, 9.739], [4.033, 11.36, 9.833], [1.97, 7.095, 9.874], [-0.005, 11.425, 9.987], [4.005, 5.697, 10.023], [2.04, 1.448, 10.19], [5.977, 1.453, 10.213], [5.982, 7.175, 10.249], [0.067, 4.126, 11.527], [3.903, 9.754, 11.76], [1.929, 8.28, 11.968], [7.66, 10.398, 12.272], [7.312, 6.414, 12.264], [3.816, 4.682, 12.335], [3.166, 0.973, 12.325], [6.039, 3.437, 12.567], [5.757, 1.011, 12.763], [1.77, 2.906, 12.926], [5.805, 8.479, 12.91], [1.906, 10.37, 13.202], [1.811, 6.276, 13.283], [0.193, 8.369, 13.742], [0.308, 0.982, 13.805], [4.246, 6.51, 13.841], [4.11, 2.696, 13.929], [0.059, 4.541, 13.981], [4.236, 10.467, 13.976], [2.644, 8.338, 14.627], [6.698, 10.392, 14.702], [6.645, 6.537, 14.701], [2.641, 0.928, 14.768], [2.652, 4.56, 14.773], [6.656, 2.642, 14.842], [5.096, 8.431, 15.38], [5.137, 4.604, 15.474], [1.069, 10.308, 15.543], [1.07, 2.748, 15.58], [5.073, 0.87, 15.592], [0.995, 6.515, 15.582], [7.503, 8.443, 16.31], [3.512, 6.522, 16.308], [7.537, 0.849, 16.358], [3.484, 10.289, 16.355], [7.495, 4.63, 16.435], [3.51, 2.759, 16.422], [5.916, 6.53, 17.142], [5.919, 10.296, 17.138], [5.915, 2.758, 17.237], [1.904, 8.41, 17.132], [1.904, 0.855, 17.219], [1.904, 4.651, 17.186], [0.304, 6.536, 18.01], [0.313, 10.299, 17.997], [0.322, 2.75, 18.033], [4.333, 8.414, 17.931], [4.326, 0.858, 18.035], [4.341, 4.651, 17.973], [2.752, 6.537, 18.785], [2.741, 10.302, 18.814], [2.732, 2.749, 18.84], [6.741, 8.421, 18.786], [6.765, 0.858, 18.815], [6.75, 4.64, 18.863], [5.154, 6.527, 19.606], [5.162, 10.312, 19.599], [5.165, 2.75, 19.669], [1.161, 8.428, 19.58], [1.138, 0.852, 19.695], [1.152, 4.643, 19.629], [7.582, 6.541, 20.426], [7.572, 10.312, 20.456], [7.602, 2.738, 20.47], [3.59, 8.419, 20.425], [3.57, 0.866, 20.491], [3.563, 4.634, 20.455]]}, "structure_relaxed_in_r2scan": {"lattice_angstrom": [[8.029, 0.0, 0.0], [0.0, 11.333, 0.0], [1.587, -2.002, 37.715]], "species": ["Cu", "Cu", "Cu", "Cu", "Cu", "Cu", "Pd", "Cu", "Cu", "Cu", "Pd", "Pd", "Cu", "Cu", "Cu", "Cu", "Cu", "Cu", "Cu", "Cu", "Cu", "Pd", "Pd", "Pd", "Cu", "Cu", "Al", "Cu", "Al", "Al", "As", "As", "Pd", "Al", "As", "Pd", "As", "As", "As", "As", "As", "Ga", "Ga", "Ga", "Ga", "Al", "Al", "Al", "Al", "As", "As", "As", "As", "Ga", "As", "Ga", "As", "Ga", "As", "Ga", "As", "Al", "Al", "Al", "Al", "As", "As", "As", "As", "Ga", "As", "Ga", "As", "Ga", "As", "Ga", "As", "Al", "Al", "Al", "Al", "As", "As", "As", "As", "Ga", "As", "Ga", "As", "Ga", "As", "Ga", "As", "Al", "Al", "Al", "Al", "As", "As", "As", "As", "Ga", "As", "Ga", "As", "Ga", "As", "Ga", "As", "As", "As", "As", "As", "Al", "Al", "Al", "Al", "Ga", "Ga", "As", "Ga", "Ga", "As", "As", "As", "As", "As", "Al", "As", "Cu", "As", "Cu", "Al", "Pd", "Al", "Al", "Cu", "Cu", "Pd", "Pd", "Cu", "Cu", "Pd", "Cu", "Cu", "Cu", "Cu", "Cu", "Cu", "Cu", "Pd", "Pd", "Cu", "Cu", "Pd", "Cu", "Cu", "Cu", "Cu", "Cu", "Cu", "Cu", "Cu", "Cu", "Cu", "Pd", "Pd", "Pd", "Cu", "Cu", "Cu", "Cu", "Cu", "Cu", "Cu", "Cu", "Cu", "Pd", "Pd", "Pd", "Cu", "Cu", "Cu", "Cu", "Cu", "Cu", "Cu", "Cu", "Cu", "Pd", "Pd", "Pd"], "cartesian_positions_angstrom": [[0.378, 8.534, -16.509], [0.378, 0.989, -16.46], [0.362, 4.75, -16.44], [4.38, 6.673, -16.446], [4.393, 2.864, -16.461], [4.388, 10.422, -16.472], [6.838, 10.416, -15.712], [2.837, 0.966, -15.676], [2.761, 4.786, -15.623], [2.802, 8.512, -15.642], [6.805, 6.69, -15.626], [6.773, 2.836, -15.507], [5.192, 4.777, -14.902], [1.22, 10.376, -14.897], [5.244, 8.555, -14.878], [5.189, 0.939, -14.826], [1.207, 6.762, -14.75], [1.189, 2.821, -14.727], [7.66, 4.852, -14.079], [7.736, 8.553, -14.014], [7.689, 0.937, -14.008], [3.623, 10.3, -13.989], [3.628, 2.901, -13.964], [3.642, 6.717, -13.917], [2.027, 0.798, -13.365], [6.108, 10.492, -13.264], [6.074, 6.623, -13.238], [1.92, 4.934, -13.203], [6.068, 2.905, -13.029], [2.133, 8.314, -12.634], [0.382, 10.363, -12.41], [4.19, 4.77, -12.272], [4.605, 1.014, -12.233], [2.062, 2.764, -12.012], [8.012, 4.12, -11.864], [6.407, 8.495, -11.771], [4.222, 9.658, -11.724], [1.93, 7.198, -10.224], [6.064, 1.51, -10.2], [6.008, 7.002, -9.946], [2.079, 1.406, -9.964], [0.006, 11.394, -10.06], [3.901, 5.751, -9.981], [0.012, 5.67, -9.959], [4.119, 11.36, -9.837], [1.98, 8.468, -8.095], [6.004, 2.816, -8.091], [6.05, 8.506, -8.02], [2.002, 2.85, -7.991], [0.01, 9.933, -8.064], [3.999, 4.252, -8.04], [8.022, 4.223, -7.988], [4.012, 9.852, -7.955], [8.029, 0.0, -6.022], [6.022, 7.089, -6.022], [8.029, 5.667, -6.022], [6.022, 1.422, -6.022], [4.015, 0.0, -6.022], [2.007, 7.089, -6.022], [4.015, 5.667, -6.022], [2.007, 1.422, -6.022], [6.022, 8.5, -4.015], [6.022, 2.833, -4.015], [2.007, 8.5, -4.015], [2.007, 2.833, -4.015], [8.029, 9.911, -4.015], [8.029, 4.245, -4.015], [4.015, 9.911, -4.015], [4.015, 4.245, -4.015], [8.029, 0.0, -2.007], [6.022, 7.089, -2.007], [8.029, 5.667, -2.007], [6.022, 1.422, -2.007], [4.015, 0.0, -2.007], [2.007, 7.089, -2.007], [4.015, 5.667, -2.007], [2.007, 1.422, -2.007], [6.022, 8.5, 0.0], [6.022, 2.833, 0.0], [2.007, 8.5, 0.0], [2.007, 2.833, 0.0], [8.029, 9.911, 0.0], [8.029, 4.245, 0.0], [4.015, 9.911, 0.0], [4.015, 4.245, 0.0], [8.029, 0.0, 2.007], [6.022, 7.089, 2.007], [8.029, 5.667, 2.007], [6.022, 1.422, 2.007], [4.015, 0.0, 2.007], [2.007, 7.089, 2.007], [4.015, 5.667, 2.007], [2.007, 1.422, 2.007], [6.022, 8.5, 4.015], [6.022, 2.833, 4.015], [2.007, 8.5, 4.015], [2.007, 2.833, 4.015], [8.029, 9.911, 4.015], [8.029, 4.245, 4.015], [4.015, 9.911, 4.015], [4.015, 4.245, 4.015], [8.029, 0.0, 6.022], [6.022, 7.089, 6.022], [8.029, 5.667, 6.022], [6.022, 1.422, 6.022], [4.015, 0.0, 6.022], [2.007, 7.089, 6.022], [4.015, 5.667, 6.022], [2.007, 1.422, 6.022], [8.014, 4.175, 7.942], [4.058, 9.86, 7.937], [8.026, 9.936, 8.04], [4.016, 4.246, 8.051], [2.01, 8.564, 7.956], [5.989, 2.793, 8.109], [6.063, 8.464, 8.09], [2.037, 2.8, 8.1], [7.966, 5.779, 9.75], [4.038, 11.355, 9.834], [1.967, 7.096, 9.882], [0.015, 11.42, 10.007], [4.001, 5.702, 10.028], [2.058, 1.448, 10.178], [5.983, 1.442, 10.212], [5.984, 7.175, 10.245], [0.049, 4.089, 11.518], [3.922, 9.755, 11.756], [1.941, 8.298, 11.983], [7.681, 10.37, 12.27], [7.274, 6.421, 12.28], [3.791, 4.651, 12.344], [3.161, 0.959, 12.354], [6.025, 3.435, 12.575], [5.774, 1.01, 12.762], [1.777, 2.915, 12.931], [5.829, 8.528, 12.938], [1.91, 10.372, 13.231], [1.828, 6.284, 13.282], [0.218, 8.344, 13.776], [0.315, 0.981, 13.815], [4.248, 6.501, 13.85], [4.13, 2.681, 13.968], [0.067, 4.563, 13.977], [4.248, 10.467, 13.986], [2.658, 8.332, 14.64], [6.709, 10.391, 14.711], [6.651, 6.545, 14.73], [2.646, 0.921, 14.783], [2.658, 4.567, 14.782], [6.663, 2.643, 14.85], [5.102, 8.426, 15.398], [5.127, 4.61, 15.485], [1.065, 10.32, 15.564], [1.072, 2.75, 15.58], [5.088, 0.872, 15.602], [1.01, 6.513, 15.592], [7.498, 8.444, 16.323], [3.51, 6.521, 16.318], [7.534, 0.851, 16.37], [3.493, 10.286, 16.357], [7.497, 4.627, 16.424], [3.509, 2.756, 16.428], [5.911, 6.531, 17.149], [5.914, 10.298, 17.14], [5.914, 2.762, 17.239], [1.907, 8.419, 17.126], [1.908, 0.857, 17.216], [1.907, 4.646, 17.186], [0.305, 6.538, 18.0], [0.312, 10.3, 17.994], [0.322, 2.745, 18.025], [4.333, 8.411, 17.94], [4.322, 0.855, 18.039], [4.338, 4.653, 17.98], [2.742, 6.541, 18.782], [2.738, 10.306, 18.811], [2.732, 2.749, 18.841], [6.732, 8.425, 18.783], [6.755, 0.857, 18.812], [6.752, 4.644, 18.846], [5.145, 6.528, 19.603], [5.15, 10.31, 19.601], [5.158, 2.753, 19.666], [1.152, 8.427, 19.572], [1.129, 0.851, 19.68], [1.141, 4.643, 19.619], [7.572, 6.552, 20.409], [7.57, 10.31, 20.442], [7.597, 2.743, 20.46], [3.57, 8.416, 20.421], [3.548, 0.872, 20.5], [3.548, 4.64, 20.455]]}}], "run_times": ["structure search with the learned potential PET-MAD, 2 runs (153 to 192 atoms): 1,150 to 1,174 s each on 16 vCPUs (AMD EPYC).", "r²SCAN relaxation in our DFT code (192 atoms): 660 s on 16 vCPUs (Intel Xeon).", "r²SCAN single point in our DFT code (192 atoms): 474 s on 60 vCPUs (AMD EPYC)."]}